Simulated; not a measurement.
{"formula": "ErRh2Si2", "space_group": "I4/mmm", "property": "phonon-limited electrical resistivity", "method": {"name": "Harmonic phonons and their coupling to the electrons by linear response in r²SCAN, without spin–orbit coupling, and then the Boltzmann equation, whose result our own script scales to the converged plasma energy", "program": "our DFT code", "known_error": "In our tests it gave 0.35 to 1.6 times the measured resistivities of 37 compounds, and typically 0.85 times, but no crystal in those tests has 4f moments."}, "notes": ["The mesh of phonons stands for a supercell 11 Å wide. The electrons' smearing of 0.4 eV, with which the phonons were calculated, can hide a weak charge-density wave. For the sums over the Fermi surface, the phonons and their coupling were interpolated onto a much denser mesh.", "The resistivity that is given without an axis is the inverse of the conductivity's mean over directions, the mean free path is a mean too, and the plasma energy a root mean square.", "The 4f moments of Er, which would scatter the carriers too, are left out.", "In our tests on 20 superconductors, λ in r²SCAN was typically 1.5 times the value inferred from experiment.", "The remaining notes are on the crystal's structure and ground state.", "Er is calculated as trivalent, with its 4f electrons held in the core, so their moment and levels are left out. Its PAW file is pslibrary's, regenerated with an added f projector that was set by agreement with VASP."], "caution": "Some of these results are doubtful; see the notes after them.", "values": {"resistivity_300K_microohm_cm": 18, "resistivity_by_axis_300K_microohm_cm": {"a": 25, "c": 12}, "resistivity_rise_300K_percent_per_K": 0.39, "resistivity_77K_microohm_cm": 2.4, "resistivity_of_8nm_wire_along_best_of_three_axes_300K_microohm_cm": 23, "current_weighted_mean_free_path_300K_nm": 9.6, "drude_lifetime_300K_fs": 14, "electronic_thermal_conductivity_by_wiedemann_franz_300K_W_per_m_K": 40, "plasma_energy_eV": 4.4, "plasma_energy_by_axis_eV": {"a": 3.8, "c": 5.4}, "root_mean_square_fermi_speed_1e6_m_per_s": 0.52, "states_of_both_spins_at_fermi_level_per_eV_per_atom": 0.44, "electron_phonon_coupling_lambda": 0.34, "transport_electron_phonon_coupling": 0.34, "phonon_energy_below_which_half_of_the_transport_coupling_lies_meV": 18, "phonon_energy_below_which_half_of_the_resistivity_at_77K_lies_meV": 12}, "structure": {"cell": {"a": 4.022, "c": 9.894}, "sites": [["Er", "2a", 0, 0, 0], ["Rh", "4d", 0, 0.5, 0.25], ["Si", "4e", 0, 0, 0.3785]], "relaxed_in": "r²SCAN", "starting_structure": "a calculated one from the Materials Project"}, "ground_state": {"method": "r²SCAN", "program": "our DFT code", "energy_above_hull_meV_per_atom": 0, "magnetic_order_without_4f_moments": "none"}, "notes_on_the_results": {"notes": ["In μΩ cm, the resistivity is 1207 times the transport coupling, λ_tr, over the square of the plasma energy in eV, times 0.91 for how fully 300 K excites the phonons, and times 0.94 for the rest: the current favours the states that scatter least, and the bands change within kT of the Fermi level. The rise with temperature and the value at 77 K are by Ziman's formula, which at 77 K lay 10 to 80% above the full Boltzmann equation in our tests.", "The wire is a square one along c, the best of three directions at right angles, whose walls scatter every electron diffusely. Wires in other directions may differ: in our two tests on cubic metals, they gave up to 7% more in NiAl, and about twice as much in ReO₃.", "The mean free path isn't scaled to the converged plasma energy, and its convergence with the mesh for the Fermi surface wasn't checked. With an eighth of the points on the mesh for the Fermi surface, the resistivity comes out within 1%, and the wire's differs by under 1%. The full mesh's density of states is within 3% of the converged one. The phonons' own mesh wasn't refined. At q = (0.5, 0, 0.5) in the reciprocal axes of the cell that is given, where a distortion would double the primitive cell, the phonons are merely interpolated, so an instability there could be missed."]}, "run_times": {"this_property": ["Our DFT code, r²SCAN single point, 2 runs (5 atoms): 3 s (1,125 k-points) and 5 s (128 k-points) on 4 vCPUs.", "Our DFT code, r²SCAN relaxation (5 atoms, 512 k-points, 4 steps): 11 s on 4 vCPUs (Intel Xeon).", "Our DFT code, r²SCAN DFPT electron–phonon coupling with its ground state, Boltzmann resistivity and Eliashberg equations (5 atoms, 432 k-points, 16-point q-mesh, 8,192-point fine k- and q-mesh): 37 min on 16 vCPUs (AMD EPYC).", "Together these used 9.8 vCPU-hours."]}}